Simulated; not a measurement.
{"formula": "LiTl2ScF6", "space_group": "Fm-3m", "property": "refractive index and optical absorption", "method": {"name": "r²SCAN by independent particles, moved to HSE06's gap, without excitons, local fields, phonons or spin–orbit coupling", "program": "dft", "known_error": "In our tests on 54 crystals with direct gaps over 1.2 eV, it missed the refractive index measured below the gap by 3% on average, while Abbe numbers were about a quarter too high, and absorption near the edge was often only half the measured."}, "notes": ["The onsets share the error of HSE06's gap. In our tests on ten halides of Tl or Pb, HSE06 without spin–orbit coupling missed the measured gap by 0.3 eV on average, either way.", "In our tests on five halides of Tl or Pb, HSE06's gap with the coupling was 0.4 to 1.0 eV narrower than the measured one.", "The remaining notes are on the crystal's structure and ground state.", "The gap of a halide in r²SCAN is typically 25 to 35% too narrow, by our tests.", "With spin–orbit coupling a gap in r²SCAN is usually too narrow, so it needn't be nearer the real one than the gap without."], "caution": "Some of these results are doubtful; see the notes after them.", "values": {"refractive_index_at_long_wavelengths": 1.78, "electronic_permittivity": 3.19, "refractive_index_at_589_nm": 1.82, "abbe_number": 35, "onset_of_direct_absorption_at_1_per_μm_eV": 5.52, "onset_above_band_gap_eV": 0.0, "onset_of_direct_absorption_at_10_per_μm_eV": 5.65, "direct_absorption_at_589_nm_per_μm": 0, "efficiency_of_an_ideal_solar_cell_0.5_μm_thick_by_direct_absorption_percent": 0.0}, "structure": {"cell": {"a": 8.334}, "sites": [["Li", "4a", 0, 0, 0], ["Tl", "8c", 0.25, 0.25, 0.25], ["Sc", "4b", 0.5, 0.5, 0.5], ["F", "24e", 0.2563, 0, 0]], "relaxed_in": "r²SCAN", "starting_structure": "a calculated one from the Alexandria database"}, "ground_state": {"method": "r²SCAN", "program": "dft", "energy_above_hull_meV_per_atom": 0, "magnetic_order": "none"}, "notes_on_the_results": {"notes": ["Every transition is moved up by 0.65 eV, which makes the least direct gap 5.52 eV, as in HSE06. That is also its band gap.", "The transition across r²SCAN's least direct gap, at X, is allowed: its Kane energy 2|p|²/m is 4.80 eV, as a mean over polarisations.", "Up to 13 eV, the mean ε₂, smoothed by 0.1 eV, has peaks of 7.6 at 9.2 eV and 2.9 at 11.4 eV.", "Spin–orbit coupling, which is left out, narrows the least direct gap by 0.23 eV, and may move the onsets by as much."]}, "run_times": {"this_property": ["HSE06 single point (10 atoms, 4×4×4 k-mesh): 10 s on 16 vCPUs (Intel Xeon).", "r²SCAN single point with independent-particle optics (10 atoms, 5×5×5 k-mesh, 78 bands, k·p interpolation between the k-points): 25 s on 4 vCPUs (Intel Xeon).", "r²SCAN single point with independent-particle optics (10 atoms, 5×5×5 k-mesh, 1 k-point for the optics, 25 empty bands): 9 s on 4 vCPUs (Intel Xeon).", "Together these used 4.9 vCPU-minutes."]}}